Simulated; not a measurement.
{"formula": "C15H10BrClO3S", "space_group": "P-1", "property": "refractive index and optical absorption", "method": {"name": "r²SCAN+rVV10 by independent particles, moved to HSE06's gap, without excitons, local fields, phonons or spin–orbit coupling", "program": "dft", "known_error": "In our tests on three crystals of molecules or rare-gas atoms the refractive index was 6 to 9% too high, partly because their relaxed cells are denser than the measured ones."}, "notes": ["Local fields, which are strong in a molecule or a molecular ion, would lower the index most along its bonds, and can halve the birefringence, though they hardly changed a carbonate's.", "The onsets rest on HSE06's gap, which is too narrow in such crystals, and leave out excitons, which lower a real edge and so take back much of that error, or reverse it. In our two tests, that gap lay 0.3 and 0.4 eV above the measured edge of absorption.", "The remaining notes are on the crystal's structure and ground state.", "In a crystal of molecules, the gap in r²SCAN+rVV10 was typically 35 to 45% narrower than by G₀W₀ in our tests."], "structure": {"cell": {"a": 7.007, "b": 10.287, "c": 10.934, "alpha": 70.04, "beta": 88.68, "gamma": 70.66}, "sites": [["C", "2i", 0.1138, 0.384, 0.2936], ["C", "2i", 0.1168, 0.1606, 0.8685], ["C", "2i", 0.1552, 0.1277, 0.7553], ["C", "2i", 0.1772, 0.4251, 0.3898], ["C", "2i", 0.1763, 0.4226, 0.1686], ["C", "2i", 0.2037, 0.0474, -0.0151], ["C", "2i", 0.2768, 0.9862, 0.7629], ["C", "2i", 0.297, 0.9088, 0.333], ["C", "2i", 0.2981, 0.9226, 0.1947], ["C", "2i", 0.3069, 0.5059, 0.3608], ["C", "2i", 0.3066, 0.5032, 0.1399], ["C", "2i", 0.3271, 0.9055, -0.0063], ["C", "2i", 0.3655, 0.8729, 0.8799], ["C", "2i", 0.3723, 0.5434, 0.2364], ["C", "2i", 0.3874, 0.8269, 0.1314], ["H", "2i", 0.0272, 0.2703, 0.865], ["H", "2i", 0.0935, 0.2121, 0.6606], ["H", "2i", 0.1292, 0.3936, 0.487], ["H", "2i", 0.1269, 0.3892, 0.0947], ["H", "2i", 0.1479, 0.9108, 0.3662], ["H", "2i", 0.3243, 1.0025, 0.3446], ["H", "2i", 0.3576, 0.5374, 0.4357], ["H", "2i", 0.3561, 0.5333, 0.0429], ["H", "2i", 0.4132, 0.807, 0.3934], ["H", "2i", 0.4617, 0.7654, 0.8819], ["O", "2i", 0.1866, 0.0568, 0.1069], ["O", "2i", 0.339, 0.393, 0.8989], ["O", "2i", 0.3594, 0.3788, 0.6748], ["S", "2i", 0.4585, 0.3565, 0.7982], ["Br", "2i", 0.0588, 0.7292, 0.6655], ["Cl", "2i", 0.3228, 0.9517, 0.6178]], "relaxed_in": "r²SCAN+rVV10", "starting_structure": "a measured one from the Crystallography Open Database"}, "values": {"refractive_index_at_long_wavelengths": 1.83, "electronic_permittivity": 3.36, "refractive_index_at_589_nm": 1.89, "refractive_index_at_589_nm_by_polarisation": {"at 32° from a": 1.73, "at 20° from b": 1.9, "at 4° from c": 2.03}, "birefringence_at_long_wavelengths": 0.257, "birefringence_at_589_nm": 0.293, "abbe_number": 19, "onset_of_direct_absorption_at_1_per_μm_eV": 4.05, "onset_above_band_gap_eV": 0.05, "onset_of_direct_absorption_at_10_per_μm_eV": 4.32, "direct_absorption_at_589_nm_per_μm": 0, "efficiency_of_an_ideal_solar_cell_0.5_μm_thick_by_direct_absorption_percent": 0.0}, "ground_state": {"method": "r²SCAN+rVV10", "program": "dft", "energy_above_hull_meV_per_atom": 271, "magnetic_order": "none"}, "notes_on_the_results": {"notes": ["Every transition is moved up by 0.71 eV, which makes the least direct gap 4.03 eV, as in HSE06. The band gap in HSE06 is 4.00 eV, and without phonons nothing is absorbed between the two.", "The transition across r²SCAN+rVV10's least direct gap, at Γ, is forbidden or nearly so: its Kane energy 2|p|²/m is under 0.01 eV. The first transition at that point whose mean Kane energy is 1 eV or more lies 0.37 eV higher.", "Some polarisation reaches 1 per μm at 4.03 eV, and at 4.33 eV all of them do, a spread of 0.30 eV. The first polarisation lies at 16° from b and the last nearly perpendicular to the bc plane, 83° apart.", "Up to 11 eV, the mean ε₂, smoothed by 0.1 eV, has 7 peaks, of which the lowest in energy and the most prominent are 4.8 at 4.8 eV, 3.5 at 5.5 eV, 3.7 at 6.1 eV and 2.9 at 9.7 eV."]}, "run_times": {"this_property": ["HSE06 single point with band energies (62 atoms, 12 k-points, bands at 7 k-points): 60 s on 32 vCPUs (Intel Xeon).", "r²SCAN+rVV10 single point with independent-particle optics (62 atoms, 36 k-points, 269 bands, k·p interpolation between the k-points): 79 s on 16 vCPUs (Intel Xeon).", "r²SCAN+rVV10 single point with independent-particle optics (62 atoms, 36 k-points, 1 k-point for the optics, 90 empty bands): 58 s on 16 vCPUs (Intel Xeon).", "Together these used 69 vCPU-minutes."]}}